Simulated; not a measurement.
{"formula": "YIrZn4", "space_group": "F-43m", "property": "band gap", "method": {"name": "HSE06, without phonons or spin–orbit coupling, but for the values that name the coupling", "program": "dft", "known_error": "In our tests on nine compounds of Pd, Pt or Ir without moments, none an oxide, fluoride or chloride, HSE06 missed the measured gap by 0.3 eV on average, either way."}, "notes": ["In our tests on eight semiconductors of Ru or Ir, HSE06's gaps were 0.3 eV wider than measured on average, and r²SCAN's were the nearer in six.", "The change that spin–orbit coupling makes to the gap is from HSE06 made self-consistent with it."], "values": {"band_gap_eV": 0.99, "gap_type": "indirect", "valence_top_at": "W", "conduction_bottom_at": "X", "least_direct_gap_eV": 1.24, "least_direct_gap_at": "W", "band_gap_with_spin_orbit_eV": 1.04, "least_direct_gap_with_spin_orbit_eV": 1.22}, "structure": {"cell": {"a": 7.156}, "sites": [["Y", "4a", 0, 0, 0], ["Ir", "4c", 0.25, 0.25, 0.25], ["Zn", "16e", 0.6238, 0.6238, 0.6238]], "relaxed_in": "r²SCAN", "starting_structure": "a calculated one from the Alexandria database"}, "ground_state": {"method": "r²SCAN", "program": "dft", "energy_above_hull_meV_per_atom": 0, "band_gap_eV": 0.84, "band_gap_with_spin_orbit_eV": 0.89, "magnetic_order": "none"}, "run_times": {"this_property": ["HSE06 single point with band energies (6 atoms, 6×6×6 k-mesh, bands at 2 k-points): 18 s on 16 vCPUs (AMD EPYC).", "HSE06 single point (6 atoms, 4×4×4 k-mesh): 8 s on 16 vCPUs (AMD EPYC).", "HSE06+SOC single point (6 atoms, 4×4×4 k-mesh): 22 s on 16 vCPUs (AMD EPYC).", "Together these used 13 vCPU-minutes."]}}